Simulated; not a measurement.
{"formula": "NpHfN2Te", "space_group": "P2_1/m", "property": "refractive index and optical absorption", "method": {"name": "r²SCAN by independent particles, moved to HSE06's gap, without excitons, local fields, phonons or spin–orbit coupling", "program": "dft", "known_error": "We have no test on magnets, and in our tests on 54 other crystals with direct gaps over 1.2 eV, it missed the refractive index measured below the gap by 3% on average."}, "notes": ["Spin–orbit coupling, which is left out, splits a partly filled f shell, and may change the gap and this spectrum markedly.", "The onsets share the error of HSE06's gap. We have no test on such magnets, and in our tests on four magnetic dioxides of actinides HSE06 missed the measured gap by 0.3 eV on average.", "The remaining notes are on the crystal's structure and ground state.", "A partly filled 5f shell has several states in r²SCAN, and a calculation can end in one that is up to 0.1 eV per atom above the lowest, with another gap and another ranking of the magnetic orders.", "The ground state's moments on neptunium are the spins alone, without the orbital moments that spin–orbit coupling brings. The real moments on neptunium, and their order, may be quite different, or they may vanish.", "r²SCAN puts the filled 5f levels of neptunium too high and the empty ones too low, so the real gap may be much wider than r²SCAN's.", "r²SCAN can choose the wrong magnetic order, or give one to a crystal that really has none."], "caution": "Some of these results are doubtful; see the notes after them.", "values": {"refractive_index_at_long_wavelengths": 3.12, "electronic_permittivity": 9.74, "refractive_index_at_589_nm": 3.58, "refractive_index_at_589_nm_by_polarisation": {"at 24° from a": 3.35, "at 15° from b": 3.63, "at 4° from c": 3.77}, "birefringence_at_long_wavelengths": 0.244, "birefringence_at_589_nm": 0.419, "abbe_number": null, "onset_of_direct_absorption_at_1_per_μm_eV": 1.66, "onset_above_band_gap_eV": 0.15, "onset_of_direct_absorption_at_10_per_μm_eV": 1.98, "direct_absorption_at_589_nm_per_μm": 19, "efficiency_of_an_ideal_solar_cell_0.5_μm_thick_by_direct_absorption_percent": 27.5}, "structure": {"cell": {"a": 6.811, "b": 4.025, "c": 7.537, "beta": 109.03}, "sites": [["Np", "2e", 0.1746, 0.25, 0.4296], ["Hf", "2e", 0.1354, 0.25, 0.9149], ["N", "2e", 0.9762, 0.25, 0.62], ["N", "2e", 0.9854, 0.25, 0.1158], ["Te", "2e", 0.5364, 0.25, 0.2339]], "relaxed_in": "r²SCAN", "starting_structure": "a calculated one from the Alexandria database"}, "ground_state": {"method": "r²SCAN", "program": "dft", "energy_above_hull_meV_per_atom": 30, "magnetic_order": "antiferromagnetic"}, "notes_on_the_results": {"notes": ["Every transition is moved up by 0.81 eV, which makes the least direct gap 1.53 eV, as in HSE06. That is also its band gap, to within 0.02 eV.", "The transition across r²SCAN's least direct gap is forbidden or nearly so: its Kane energy 2|p|²/m is under 0.01 eV. The first transition at that point whose mean Kane energy is 1 eV or more lies 2.36 eV higher.", "Some polarisation reaches 1 per μm at 1.61 eV, and at 1.72 eV all of them do, a spread of 0.11 eV. The first polarisation lies at 36° from b and the last at 24° from a, 65° apart.", "Up to 9 eV, the mean ε₂, smoothed by 0.1 eV, has peaks of 5.7 at 2.2 eV and 10 at 5.0 eV.", "Light of 589 nm lies above the direct gap, so the index there is the real part of a complex one, which we haven't tested and which can change fast with the wavelength. The mean index doesn't rise from 656 nm to 486, where it is 3.74 and 3.34, so it has no Abbe number.", "Sunlight (AM1.5G) offers 28.7 mA/cm² above the band gap of 1.51 eV, of which a film 500 nm thick on a mirror, with no reflection at its front, absorbs 24.7. With only the radiative loss of a perfect absorber with that gap, a film's efficiency would be 27.5%. That is as uncertain as the absorption near the edge.", "The shift exceeds the gap that it corrects, so the strength of the absorption near the edge is uncertain. Where that absorption is strong, the index is uncertain too, even at long wavelengths. In a magnet one shift for all transitions is crude, and those within an ion's own shell, which colour many such crystals, are missing. Its magnetic order, with its orbitals, has less symmetry than the given structure, and so adds to any difference between polarisations. Domains, or warmth, would average that part out. With Np, spin–orbit coupling could lower the edge by anything from almost nothing to about 1.2 eV, and no value from this spectrum is corrected for that. If p, d or f levels of Np and Te form a band edge, spin–orbit coupling mixes them, which can brighten a weak or forbidden transition, though not one that parity forbids, and can shrink the spread between polarisations. r²SCAN misplaces the f levels of Np, so the transitions from or to them are unreliable.", "The remaining notes are on the crystal's structure and ground state.", "In its magnetic order, a distortion strains the crystal by up to 0.4%, which is averaged out in the structure that is given.", "The ground state's band edges weren't searched for again with spin–orbit coupling, so its gap with that may be too wide."]}, "run_times": {"this_property": ["HSE06 single point with band energies, 2 runs (20 atoms, 3×3×3 k-mesh, bands at 9 k-points, spin-polarised): 34 to 51 min each on 16 vCPUs (Intel Xeon).", "PBEsol+U single point, with its SCF unconverged (20 atoms, 8 k-points, spin-polarised): 62 s on 4 vCPUs (AMD EPYC).", "PBEsol+U single point, 2 runs (20 atoms, 8 k-points, spin-polarised): 69 s to 11 min each on 4 vCPUs (Intel Xeon).", "PBEsol+U search for the lowest filling of the orbitals (20 atoms, 8 k-points, spin-polarised, light settings): 14 min on 4 vCPUs (Intel Xeon).", "r²SCAN single point with independent-particle optics, 2 runs (20 atoms, 120 k-points, spin-polarised): 3.8 min (1 k-point for the optics, 96 empty bands) and 95 min (144 empty bands, k·p interpolation between the k-points) on 16 vCPUs (Intel Xeon).", "Together these used 51 vCPU-hours."]}}